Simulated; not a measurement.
{"formula": "Sr14Sn3As12", "space_group": "R3", "property": "relaxed structure and formation energy", "method": {"name": "r²SCAN+rVV10", "program": "dft", "known_error": "On compounds with a large volume per atom in our tests, it missed measured formation enthalpies by 0.06 eV per atom and volumes by 1.7% on average. Its competing phases and elements may have used any of our builds. Put on one zero, their energies agreed within 0.13 meV per atom in nine of ten, but about one magnetic run in fifty ended in another state."}, "notes": ["A learned potential took the relaxation's first steps, and DFT finished it. No distortion of lower symmetry was looked for, except any that an order of spins or orbitals brings, so the crystal may be unstable against one.", "The values with spin–orbit coupling rest on a further run, with no atom moved. All the others leave it out.", "The hull is built from a list of measured and predicted phases of these elements, in the same method. Most of those were relaxed by a learned potential and then loosely by DFT, which in a few left the potential's cell as it was.", "A label such as Sr1 counts that element's sites, in the structure's order.", "Our list of phases has no other structure of this formula, so none was compared.", "The gap in r²SCAN+rVV10 is typically 20 to 30% too narrow, by our tests."], "values": {"formation_energy_eV_per_atom": -1.241, "energy_above_hull_meV_per_atom": 0, "cohesive_energy_eV_per_atom": 3.8, "band_gap_eV": 1.21, "gap_is_direct": false, "least_direct_gap_eV": 1.24, "density_g_per_cm3": 4.85, "volume_Å3_per_atom": 29.31, "magnetic_order": "none", "formation_energy_with_spin_orbit_eV_per_atom": -1.24, "band_gap_with_spin_orbit_eV": 1.16, "least_direct_gap_with_spin_orbit_eV": 1.21, "dimensions_of_bonding": 3, "is_polar": true, "nearest_neighbours_Å": {"Sn–As": 2.62, "Sr–As": 3.08}, "neighbours": {"Sr1 and Sr3": "6 As at 3.08 to 3.53 Å", "Sr2 and Sr5": "6 As at 3.17 to 3.45 Å and 1 Sn at 3.23 to 3.39 Å [SrAs₆ octahedron, angles 80 to 114°]", "Sr4": "6 As at 3.11 to 3.53 Å [SrAs₆ octahedron, uneven bonds, angles 82 to 107°]", "Sr6": "6 As at 3.09 to 3.57 Å", "Sn1": "3 As at 2.66 Å, 1 Sn at 2.84 Å and 4 Sr (1 at 3.23 and 3 at 3.39 Å)", "Sn2": "3 As at 2.62 Å and 1 Sn at 2.84 Å [SnAs₃, with angles of 116°]", "Sn3": "3 As at 2.77 Å [SnAs₃ trigonal pyramid]", "As1": "8 Sr at 3.12 to 3.53 Å", "As2 and As4": "1 Sn at 2.66 to 2.77 Å and 7 Sr at 3.11 to 3.57 Å", "As3": "1 Sn at 2.62 Å and 6 Sr at 3.08 to 3.41 Å"}, "shortest_distances_of_other_pairs_Å": {"Sr–Sr": 3.58}, "lowest_mixture_of_other_formulas": [{"formula": "Sr5As4", "space_group": "Cmce", "share_of_atoms": 0.659, "formation_energy_eV_per_atom": -1.361, "structure_is_by_analogy": true}, {"formula": "SrSnAs", "space_group": "P4/nmm", "share_of_atoms": 0.284, "formation_energy_eV_per_atom": -0.907, "structure_is_by_analogy": true}, {"formula": "Sr5Sn2As6", "space_group": "Pbam", "share_of_atoms": 0.056, "formation_energy_eV_per_atom": -1.099, "structure_is_from": "the Materials Project"}], "energy_above_that_mixture_meV_per_atom": -23}, "structure": {"cell": {"a": 13.058, "c": 17.267}, "sites": [["Sr", "3a", 0, 0, 0], ["Sr", "3a", 0, 0, 0.2139], ["Sr", "9b", 0.0423, 0.4435, 0.8244], ["Sr", "9b", 0.046, 0.5951, 0.5825], ["Sr", "9b", 0.0476, 0.5972, 0.0881], ["Sr", "9b", 0.0721, 0.4771, 0.3423], ["Sn", "3a", 0, 0, 0.4011], ["Sn", "3a", 0, 0, 0.5653], ["Sn", "3a", 0, 0, 0.792], ["As", "9b", 0.1605, 0.7094, 0.768], ["As", "9b", 0.1671, 0.4629, 0.0086], ["As", "9b", 0.1694, 0.7205, 0.2627], ["As", "9b", 0.1705, 0.4564, 0.5278]], "relaxed_in": "r²SCAN+rVV10", "before_relaxation": {"source": "a calculated one from the Materials Project", "space_group": "R3", "cell": {"a": 13.128, "c": 17.41}, "sites": [["Sr", "3a", 0, 0, 0], ["Sr", "3a", 0, 0, 0.2134], ["Sr", "9b", 0.0415, 0.4436, 0.8233], ["Sr", "9b", 0.0455, 0.5941, 0.5813], ["Sr", "9b", 0.047, 0.5964, 0.0872], ["Sr", "9b", 0.072, 0.4783, 0.3412], ["Sn", "3a", 0, 0, 0.4003], ["Sn", "3a", 0, 0, 0.5639], ["Sn", "3a", 0, 0, 0.792], ["As", "9b", 0.1603, 0.7093, 0.7674], ["As", "9b", 0.1678, 0.4634, 0.0081], ["As", "9b", 0.1703, 0.7208, 0.2618], ["As", "9b", 0.1709, 0.4567, 0.5272]]}}, "notes_on_the_results": {"notes": ["Through its 6 As, each Sr shares faces with 4 to 5 Sr and 0 to 1 Sn, edges with 5 to 6 Sr and 0 to 1 Sn, and corners with 12 to 15 Sr (Sr–As–Sr 114 to 167°) and 0 to 4 Sn. Through their 3 As, Sn1 and Sn3 each share a face with 1 Sr, edges with 3 Sr, and corners with 12 Sr. Through its 3 As, Sn2 shares edges with 3 Sr, and corners with 12 Sr.", "The formation energy is relative to fcc Sr (ferromagnetic in r²SCAN+rVV10, unlike the real metal; the moments lower that metal by about 8 meV per Sr atom), grey Sn and grey As.", "The relaxed crystal is itself among the listed phases, one from the Materials Project, and the Materials Project or the COD lists a sample in its space group.", "No moments survive from a start with parallel spins.", "The band gap is indirect, from a point near k = (0.32, −0.17, 0.69) to a point near k = (0.01, 0.03, 0.76). At their nearest, the two edges' k-points lie 0.14 Å⁻¹ apart. The least direct gap lies at a point near k = (0, 0.11, 0.67). Here k is in the reciprocal axes of the conventional cell."]}, "run_times": {"relaxation_and_ground_state": ["The learned potential PET-MAD, first guess at the structure, which DFT may not use (29 atoms): 12 s on 4 vCPUs (AMD EPYC).", "r²SCAN+rVV10 single point, 3 runs (29 atoms): from 14 s (3×3×3 k-mesh) to 27 s (54 k-points) on 16 vCPUs (AMD EPYC), summing to 58 s.", "r²SCAN+rVV10 relaxation (29 atoms, 3×3×3 k-mesh, 6 steps): 28 s on 16 vCPUs (AMD EPYC).", "r²SCAN+rVV10 single point with band energies, 3 runs (29 atoms, 3×3×3 k-mesh): from 50 s (bands at 35 k-points) to 64 s (bands at 41 k-points) on 16 vCPUs (AMD EPYC), summing to 2.9 min.", "r²SCAN+rVV10+SOC single point with band energies (29 atoms, 3×3×3 k-mesh, bands at 12 k-points): 67 s on 16 vCPUs (AMD EPYC).", "Together these used 87 vCPU-minutes."]}}